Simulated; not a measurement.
{"formula": "InGaF6", "space_group": "P-31c", "property": "electric field gradients and quadrupole couplings", "method": {"name": "r²SCAN", "program": "dft", "known_error": "In our tests on 74 crystals, 83 quadrupole couplings of various elements lay typically 10% from the measured ones, and within 25% four times in five, though small ones can be far off."}, "notes": ["The gradients are for atoms at rest. Vzz is the tensor's principal value of largest size. A coupling is the size of eQVzz/h, for the isotope's tabulated quadrupole moment Q (Stone, IAEA, INDC(NDS)-0833, 2021).", "Spin–orbit coupling is left out, which can move the gradients at and beside In. In our tests it moved some heavy elements' by next to nothing, and Bi's in Bi₂Se₃ by over half.", "The remaining notes are on the crystal's structure and ground state.", "The gap of a halide in r²SCAN is typically 25 to 35% too narrow, by our tests."], "caution": "The crystal's structure or ground state is in some doubt; see the notes after the results.", "structure": {"cell": {"a": 4.991, "c": 9.335}, "sites": [["In", "2c", "1/3", "2/3", 0.25], ["Ga", "2b", 0, 0, 0], ["F", "12i", 0.0145, 0.3153, 0.1179]], "relaxed_in": "r²SCAN", "starting_structure": "a calculated one from the Alexandria database"}, "values": {"sites": {"In": {"Vzz_1e21_V_per_m2": -2.48, "asymmetry": 0.0, "isotope": "115In", "quadrupole_coupling_size_MHz": 46.3, "highest_NQR_line_MHz": 7.72}, "Ga": {"Vzz_1e21_V_per_m2": -0.66, "asymmetry": 0.0, "Vzz_axis": "along c", "isotope": "69Ga", "quadrupole_coupling_size_MHz": 2.73, "highest_NQR_line_MHz": 1.36}, "F": {"Vzz_1e21_V_per_m2": 13.0, "asymmetry": 0.3}}}, "ground_state": {"method": "r²SCAN", "program": "dft", "energy_above_hull_meV_per_atom": 7, "magnetic_order": "none"}, "notes_on_the_results": {"notes": ["By Löwdin's projections, Ga's p orbital along the axis of Vzz holds 0.36 electrons, and the two across it 0.35 each on average. These counts move charge from anions to cations, so they compare only between sites with like neighbours, and to about 0.03 electron. In our tests an imbalance of under 0.2 electron followed the gradient poorly.", "The remaining notes are on the crystal's structure and ground state.", "The crystal lies 7 meV per atom above another structure of this formula, one from Alexandria in space group R-3."]}, "run_times": {"this_property": ["r²SCAN single point with electric field gradients (16 atoms, 256 k-points): 10 s on 4 vCPUs (AMD EPYC).", "r²SCAN single point (16 atoms, 256 k-points): 15 s on 4 vCPUs (AMD EPYC).", "Together these used 1.7 vCPU-minutes."]}}